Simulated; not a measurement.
{"formula": "NbS2", "space_group": "R3m", "property": "one free layer's structure and bands, and the energy to peel it off the crystal", "of": {"layer": "kind 3 of 3"}, "method": {"name": "r²SCAN+rVV10", "program": "dft", "known_error": "In our tests its exfoliation energies lay within the wide scatter of measurements for three crystals and 35% under the one measurement for a fourth, and of gapless layers only graphene has been compared, whose work function it put 0.3 eV too low."}, "notes": ["The layer's values leave out spin–orbit coupling.", "The crystal has layers of more than one kind, which stay unlike when they are free, so the energies and the spacing are their means.", "The shortest contact between the crystal's layers is S–S.", "The layer was relaxed with about 14 Å of vacuum between its images, keeping its symmetry, and wasn't tested for distortions or unstable vibrations. Its cell is converged to about 0.3% by its stress, with any steps made between relaxations in fixed cells.", "The space group and the ground state are the bulk crystal's, as are the sizes of the errors in the later notes, though their warnings about the method hold for the layer too.", "The remaining notes are on the crystal's structure and ground state.", "r²SCAN+rVV10 can give a metal moments that are too large, or that the real one lacks, and can choose the wrong order."], "caution": "Some of these results are doubtful; see the notes after them.", "structure": {"free_layer": {"layer_group_in_its_standard_setting": "p-3m1", "cell": {"a": 3.378, "b": 3.378, "gamma": 120.0}, "columns": ["element", "x", "y", "height_Å"], "atoms": [["Nb", 0.0, 0.0, 0.0], ["S", 0.3333, 0.6667, -1.527], ["S", 0.6667, 0.3333, 1.527]], "relaxed_in": "r²SCAN+rVV10"}, "bulk_crystal": {"cell": {"a": 3.362, "c": 54.095}, "sites": [["Nb", "3a", 0, 0, 0], ["Nb", "3a", 0, 0, 0.1097], ["Nb", "3a", 0, 0, 0.5539], ["S", "3a", 0, 0, 0.1922], ["S", "3a", 0, 0, 0.3616], ["S", "3a", 0, 0, 0.6383], ["S", "3a", 0, 0, 0.7478], ["S", "3a", 0, 0, 0.8051], ["S", "3a", 0, 0, 0.9156]], "relaxed_in": "r²SCAN+rVV10", "starting_structure": "a calculated one from the Alexandria database"}}, "values": {"exfoliation_energy_meV_per_Å2": 23.9, "exfoliation_energy_meV_per_atom": 78, "exfoliation_energy_from_a_better_stacking_meV_per_Å2": 24.6, "layer_band_gap_eV": 0.0, "layer_states_at_fermi_level_per_eV_per_atom": 0.64, "layer_work_function_eV": 5.45, "layer_magnetic_order": "none", "layer_thickness_between_outermost_nuclei_Å": 3.05, "layer_strain_when_freed_percent": {"least": 0.4, "greatest": 0.5}, "layer_spacing_in_the_crystal_Å": 6.01, "shortest_contact_between_layers_Å": 3.46}, "ground_state": {"method": "r²SCAN+rVV10", "program": "dft", "energy_above_hull_meV_per_atom": 28, "magnetic_order": "antiferromagnetic"}, "notes_on_the_results": {"notes": ["Those differ slightly, which adds to the error of any difference between the runs, and can by itself fail a check.", "By an estimate from runs of rigid layers, the crystal would gain 0.7 meV/Å² by sliding its layers to another stacking.", "The crystal has moments, but this kind of layer has none when it's free.", "The remaining notes are on the crystal's structure and ground state.", "The crystal's relaxation began in space group P1 with 9 atoms in the primitive cell, and ended within 0.03 Å of the higher symmetry of space group R3m.", "The crystal lies 28 meV per atom above another structure of this formula, one from the Materials Project in space group P6_3/mmc."]}, "run_times": {"this_property": ["r²SCAN+rVV10 single point, 23 runs (spin-polarised): from 20 s (12 atoms, 85 k-points, cell with vacuum) to 6.2 min (36 atoms, 340 k-points) on 16 vCPUs (AMD EPYC), summing to 85 min.", "r²SCAN+rVV10 single point, 3 runs (cell with vacuum): from 6 s (3 atoms, 256 k-points) to 22 s (12 atoms, 27 k-points, spin-polarised) on 4 vCPUs (AMD EPYC), summing to 36 s.", "r²SCAN+rVV10 relaxation in a fixed cell, 12 runs (12 atoms, 85 k-points, cell with vacuum): from 11 s (4 steps) to 26 s (spin-polarised, 4 steps) on 16 vCPUs (AMD EPYC), summing to 3.1 min.", "r²SCAN+rVV10 single point with band energies, 2 runs (12 atoms, 27 k-points, spin-polarised, cell with vacuum): 17 s (bands at 24 k-points) and 27 s (bands at 63 k-points) on 16 vCPUs (AMD EPYC).", "r²SCAN+rVV10 single point with band energies, 2 runs (3 atoms, 256 k-points, bands at 168 k-points, cell with vacuum): 10 to 12 s each on 4 vCPUs (AMD EPYC).", "HSE06 single point with band energies, 4 runs (spin-polarised): from 38 s (12 atoms, 10 k-points, bands at 6 k-points, cell with vacuum) to 4.2 min (36 atoms, 12 k-points, bands at 10 k-points) on 32 vCPUs (AMD EPYC), summing to 9.1 min.", "PBEsol+U single point, 5 runs (6 k-points, spin-polarised): from 8 s (12 atoms, cell with vacuum) to 64 s (36 atoms) on 4 vCPUs (AMD EPYC), summing to 3.3 min.", "HSE06 single point (12 atoms, 10 k-points, spin-polarised, cell with vacuum): 21 s on 32 vCPUs (AMD EPYC).", "PBEsol+U search for the lowest filling of the orbitals (36 atoms, 6 k-points, spin-polarised, light settings): 6.3 min on 4 vCPUs (AMD EPYC).", "PBEsol+U single point, 2 runs (36 atoms, 6 k-points, spin-polarised): 71 s to 1.8 min each on 4 vCPUs (AMD EPYC).", "PBEsol+U single point (36 atoms, 6 k-points, spin-polarised): 2.2 min on 16 vCPUs (AMD EPYC).", "Together these used 30 vCPU-hours."]}}